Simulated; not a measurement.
{"formula": "SrAg2Au3", "space_group": "Cmcm", "property": "electric field gradients and quadrupole couplings", "method": {"name": "r²SCAN", "program": "dft", "known_error": "These runs use's own PAW data, which differ from the ground state's."}, "notes": ["The gradients are for atoms at rest. Vzz is the tensor's principal value of largest size. A coupling is the size of eQVzz/h, for the isotope's tabulated quadrupole moment Q (Stone, IAEA, INDC(NDS)-0833, 2021). A site's number counts its element's sites in the structure's order.", "Spin–orbit coupling is left out, which can move the gradients at and beside Au. In our tests it moved some heavy elements' by next to nothing, and Bi's in Bi₂Se₃ by over half."], "caution": "Some of these results are doubtful; see the notes after them.", "values": {"sites": {"Sr": {"Vzz_1e21_V_per_m2": 3.39, "asymmetry": 0.68, "isotope": "87Sr", "quadrupole_coupling_size_MHz": 25.0, "highest_NQR_line_MHz": 4.0}, "Ag": {"Vzz_1e21_V_per_m2": -4.61, "asymmetry": 0.82}, "Au1": {"Vzz_1e21_V_per_m2": -13.0, "asymmetry": 0.8, "Vzz_axis": "along a", "isotope": "197Au", "quadrupole_coupling_size_MHz": 171, "highest_NQR_line_MHz": 94.3}, "Au2": {"Vzz_1e21_V_per_m2": -20.6, "asymmetry": 0.77, "Vzz_axis": "at 30° to its shortest bond (to Ag)", "isotope": "197Au", "quadrupole_coupling_size_MHz": 272, "highest_NQR_line_MHz": 149}}}, "structure": {"cell": {"a": 10.438, "b": 9.533, "c": 5.468}, "sites": [["Sr", "4c", 0, 0.2162, 0.25], ["Ag", "8e", 0.2639, 0, 0], ["Au", "4c", 0, 0.5588, 0.25], ["Au", "8g", 0.1885, 0.7627, 0.25]], "relaxed_in": "r²SCAN", "starting_structure": "a calculated one from the Alexandria database"}, "ground_state": {"method": "r²SCAN", "program": "dft", "energy_above_hull_meV_per_atom": 70, "magnetic_order": "none"}, "notes_on_the_results": {"notes": ["By Löwdin's projections in the DFT code, Au1's d orbitals hold 9.78 electrons, and dxy + dx²−y² − (dxz + dyz)/2 − dz² is +0.01, with z along the axis of Vzz; Au2's d orbitals hold 9.78 electrons, and dxy + dx²−y² − (dxz + dyz)/2 − dz² is +0.02, with z along the axis of Vzz. These counts move charge from anions to cations, so they compare only between sites with like neighbours, and to about 0.03 electron. A positive imbalance makes Vzz more positive, but uneven p orbitals, which aren't counted, often outweigh it.", "The gradient at Au1 and Au2 is less sure than the known error says. Those of linear gold(I) were 11 to 38% too small, and those of square-planar gold(III) up to 1.9 mm/s off, most of all where the measured one is near zero.", "At Sr and Ag, a coarser mesh of k-points may change the gradient by up to a quarter, or by 0.04 × 10²¹ V/m² where it is small.", "Where the asymmetry is near 1, Vzz's sign and axis say little."]}, "run_times": {"this_property": ["r²SCAN single point with electric field gradients (12 atoms, 686 k-points): 1.9 min on 4 vCPUs (Intel Xeon).", "r²SCAN single point with electric field gradients on a coarser k-mesh as a check (12 atoms, 336 k-points): 98 s on 4 vCPUs (Intel Xeon).", "r²SCAN single point (12 atoms, 336 k-points): 21 s on 16 vCPUs (Intel Xeon).", "Together these used 20 vCPU-minutes."]}}